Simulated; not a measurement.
{"formula": "BaTa2O6", "space_group": "Pmma", "property": "band gap under pressure", "method": {"name": "r²SCAN, from cells of slightly less and more volume with the shape and atoms relaxed, at 0 K", "program": "dft", "known_error": "In our tests of r²SCAN on nine mostly stiff crystals without moments, the gap's dE/d ln V was on average 1.0 eV from the measured one and its dE/dP 7 meV per GPa, though a soft crystal's error per GPa can be many times that."}, "notes": ["The slopes leave out spin–orbit coupling, which can change them.", "The remaining notes are on the crystal's structure and ground state.", "In a wide-gap oxide of Ti, V, Nb, Ta, Mo or W, the gap in r²SCAN is typically 0 to 15% below the measured edge of absorption, by our tests."], "caution": "Some of these results are doubtful; see the notes after them.", "values": {"gap_slope_with_pressure_meV_per_GPa": null, "gap_slope_with_log_volume_eV": null, "least_direct_gap_slope_with_log_volume_eV": null, "hydrostatic_bulk_modulus_GPa": 146}, "structure": {"cell": {"a": 10.467, "b": 3.922, "c": 6.194}, "sites": [["Ba", "2e", 0.25, 0, 0.1848], ["Ta", "4j", 0.0759, 0.5, 0.7151], ["O", "2b", 0, 0.5, 0], ["O", "2f", 0.25, 0.5, 0.8377], ["O", "4i", 0.0815, 0, 0.7205], ["O", "4j", 0.1083, 0.5, 0.3975]], "relaxed_in": "r²SCAN", "starting_structure": "a calculated one from the Open Quantum Materials Database"}, "ground_state": {"method": "r²SCAN", "program": "dft", "energy_above_hull_meV_per_atom": 24, "band_gap_eV": 3.07, "band_gap_with_spin_orbit_eV": 3.04, "magnetic_order": "none"}, "notes_on_the_results": {"notes": ["With 2% less and more volume (steps of 0.02 in ln V), and the shape and atoms relaxed, the pressure changes by +3.05 and −2.80 GPa, which is a bulk modulus of 146 GPa. Each 1% of volume changes a by 0.48%, b by 0.21% and c by 0.31%.", "The r²SCAN gap changes by +32 meV when squeezed and by −46 meV when stretched. Those make no single slope. The squeezed side alone gives a dE/d ln V of −1.60 eV and the stretched side −2.28, and neither counts as a result.", "The least direct gap changes by −2 meV when squeezed and by −34 meV when stretched. Those make no single slope. The squeezed side alone gives a dE/d ln V of 0.09 eV and the stretched side −1.72, and neither counts as a result.", "Its elastic constants didn't settle whether the structure is mechanically stable, and these results are for it with its symmetry kept.", "The remaining notes are on the crystal's structure and ground state.", "The crystal lies 24 meV per atom above another structure of this formula, one built by analogy with a form of BaNb₂O₆, in space group Pbam."]}, "run_times": {"this_property": ["r²SCAN relaxation in a fixed cell, 6 runs (18 atoms, 144 k-points): from 12 s (4 steps) to 25 s (6 steps) on 16 vCPUs (AMD EPYC), summing to 1.8 min.", "r²SCAN single point with band energies, 3 runs (18 atoms, bands at 37 k-points): from 17 s (40 k-points) to 17 s (36 k-points) on 4 vCPUs (AMD EPYC), summing to 51 s.", "Together these used 31 vCPU-minutes."]}}